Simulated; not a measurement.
{"formula": "Cu2HgSiSe3S", "space_group": "Cm", "property": "point defect", "of": {"defect": "La on Hg's site"}, "method": {"name": "r²SCAN supercell at one k-point, searched from several starting structures in PBEsol, corrected for its size, and set against HSE06's band edges", "program": "VASP 6.6.1, with our DFT code for the band edges and the permittivity, and pydefect 0.10.1 for the correction", "known_error": "Twenty donors' levels were 0.15 eV from measured ones on average, but the seven deeper than 0.1 eV were 0.4 off and the worst 1.4; formation energies were 0.5 eV off for Schottky and Frenkel pairs, nearly all in halides, and a like calculation of neutral oxygen vacancies was 0.8 eV off."}, "notes": ["Charges from +1 to −1 were calculated, in a supercell of 48 atoms whose images lie 10.5 Å apart. There, at one mean-value k-point, away from Γ, VASP relaxed nine defect structures with PBEsol, and then, with r²SCAN, the best at each charge that the defect held. A relaxation stops, often at its first step in the second functional, once it is predicted to gain under 4 meV more in the first or 8 meV in the second, and that gain is counted. One that runs out of steps may have up to 50 meV left. The size correction (after Kumagai and Oba) uses a static permittivity of 11.7 to 16.2 by axis, from our DFT code's perturbation theory with r²SCAN. That functional gives this crystal a direct gap of only 0.37 eV, so the permittivity is a rough one, from a coarse k-mesh that avoids the points of high symmetry.", "The band edges are HSE06's, by our DFT code, 1.1 eV apart. Aligned by the mean electrostatic potential, HSE06's valence-band top lies 0.57 eV below r²SCAN's, and its conduction-band bottom 0.13 eV above r²SCAN's, whose gap is 0.37 eV with the supercell's settings. These values leave out spin–orbit coupling, which narrows the ground state's gap by 0.02 eV. Unless it is said below, a deep level stays put while those edges move, so its depth changes by that edge's shift.", "Only the nearest neighbours are listed, so longer bonds may be left out.", "The remaining notes are on the crystal's structure and ground state.", "r²SCAN puts Cu's and Ag's filled d levels too high, so such a compound's gap is typically 0.6 to 1.1 eV too narrow, and can close."], "caution": "Some of these results are doubtful; see the notes after them.", "structure": {"cell": {"a": 8.026, "b": 8.051, "c": 6.669, "beta": 126.51}, "sites": [["Cu", "4b", 0, 0.2351, 0], ["Hg", "2a", 0.501, 0, 0.4883], ["Si", "2a", 1.0006, 0, 0.4774], ["Se", "2a", 0.6435, 0, 0.2122], ["Se", "4b", 0.1289, 0.2204, 0.7511], ["S", "2a", 0.0912, 0, 0.2314]], "relaxed_in": "r²SCAN", "starting_structure": "a calculated one from the Open Quantum Materials Database"}, "values": {"stable_charges": null, "transition_levels": null, "formation_energy_with_fermi_level_at_valence_band_top_eV": null, "formation_energy_with_fermi_level_in_mid_gap_eV": null}, "ground_state": {"method": "r²SCAN", "program": "our DFT code", "energy_above_hull_meV_per_atom": 11, "magnetic_order": "none"}, "notes_on_the_results": {"notes": ["The defect's levels aren't settled, since at a charge of −1 the whole cell rearranged. Started from the same rearrangement, the perfect supercell gains nothing that matters in PBEsol, so the rearrangement is the defect's own, and reaches too far for this cell.", "The study goes on without counting those runs of the defect, so none of the numbers below is settled. That leaves no calculated state at a charge of −1, though one there may be stable. It may lie far lower, so any formation energy below may be far too high, and any charge beyond those that were calculated is a guess. As the Fermi level rises through the gap, the defect's charge goes from +1 to 0. (+1/0) is shallow: no deeper state of its electron was found, and a hydrogen-like model with a calculated band mass of 0.13 free-electron masses binds it by under 0.01 eV.", "At a charge of +1, it has 1 S at 2.73 Å, 3 Se at 2.85 to 3.01 Å and 1 Cu at 3.30 Å, where Hg had 1 S at 2.65 Å and 3 Se at 2.66 to 2.68 Å, and lies 0.8 Å off the site.", "Formation energy, not settled: 1.35 eV with the Fermi level in mid-gap (0.82 eV at the valence-band top and 1.88 eV at the conduction-band bottom), under the conditions of growth that favour the defect most, with chemical potentials, counted from the elements at 0 K, of −5.35 eV for La and 0.00 eV for Hg, in equilibrium with elemental Hg, solid HgSe from the Materials Project, solid Hg₂SiSe₄ (structure by analogy), solid Cu₂HgSiSe₄ from the Materials Project and solid La₃CuSiSe₇ from the Materials Project. These energies put the crystal 11 meV per atom above its competing phases of other formulas, which is within the functional's error, so it is taken as level with them, which narrows the chemical potentials' range or fixes them.", "At a charge of −1 at least one starting structure didn't settle, or rearranged the whole cell, and is left out. Where La has a partly filled d or f shell, its levels are less sure, since r²SCAN misplaces such a shell. At a charge of −1 the extra electrons spread widely from each of the search's usual starting structures that settled in PBEsol, whose conduction band lies too low. So three distorted starting structures were relaxed again at a k-point where that band lies 0.50 eV higher. The lowest structure that kept those electrons localised is the best at that charge back at the usual k-point, but its distortion reaches too far for this cell. A DX centre isn't ruled out.", "These further numbers aren't settled. A state at a charge of −1 isn't counted, since the whole cell rearranged. If it is counted, then by r²SCAN's own states, at +1 and −1, the uncounted state at a charge of −1 misses being stable by 0.74 eV."]}, "run_times": {"this_property": ["Our DFT code, r²SCAN single point (8 atoms, 60 k-points): 10 s on 4 vCPUs (AMD EPYC).", "Our DFT code, HSE06 single point with band energies (8 atoms, 100 k-points, bands at 3 k-points): 93 s on 16 vCPUs (AMD EPYC).", "Our DFT code, r²SCAN single point with band energies (8 atoms, 5×5×5 k-mesh, bands at 4 k-points): 16 s on 4 vCPUs (AMD EPYC).", "Our DFT code, r²SCAN DFPT permittivity and Born charges with their ground state (8 atoms, 60 k-points): 2.7 min on 16 vCPUs (AMD EPYC).", "Our DFT code, r²SCAN DFPT Γ-point phonons with their ground state (8 atoms, 60 k-points): 16 min on 16 vCPUs (AMD EPYC).", "pydefect, finite-size charge corrections, 9 runs: 2 to 3 s each on 4 vCPUs, summing to 23 s.", "Its runs, timed or not, include those on the perfect crystal, and any on an element, but not those behind its hull of competing phases."]}}